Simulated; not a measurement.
{"formula": "Y3ScO6", "space_group": "R-3", "property": "point defect", "of": {"defect": "interstitial H"}, "method": {"name": "HSE06 supercell at one k-point, with the atoms relaxed from where r²SCAN left them after a search in PBEsol, and corrected for its size, with r²SCAN's changes of energy in a larger supercell of 180 atoms", "program": "VASP 6.6.1, with our DFT code for the band gap and the permittivities, and pydefect 0.10.1 for the correction", "known_error": "Hydrogen's levels were 0.09 eV from measured ones on average in eight semiconductors, though in wide gaps it came out deep where a shallow state is also seen; those tests had no larger supercell and no relaxation in the hybrid."}, "notes": ["Charges from +1 to −3 were calculated, in a supercell of 80 atoms whose images lie 11.0 Å apart. There, at one mean-value k-point, away from Γ, VASP relaxed 28 defect structures with PBEsol, and then, with r²SCAN, the best at each charge that the defect held. A relaxation stops, often at its first step in the second functional, once it is predicted to gain under 4 meV more in the first or 8 meV in the second, and that gain is counted. One that runs out of steps may have up to 50 meV left. The size correction (after Kumagai and Oba) uses a static permittivity of 12.2 to 13.6 by axis.", "The study in r²SCAN has these doubts. A charge more negative than −1 would be unusual for this defect, and isn't counted. Its last electrons may be trapped on the host's atoms beside it. Whether a charge more negative than −1 is stable isn't known, since that turns on an energy that this method can't give. The hybrid started only from its structures, so a level beside a charge of −2 isn't settled here either.", "Only its likeliest places were calculated, so a lower one may have been missed. Only the nearest neighbours are listed, so longer bonds may be left out.", "The remaining notes are on the crystal's structure and ground state.", "The gap in r²SCAN is typically 20 to 30% too narrow, by our tests."], "caution": "Some of these results are doubtful; see the notes after them.", "values": {"host_band_gap_eV": 6.19, "stable_charges": [1, -1], "further_charges_may_be_stable": true, "transition_levels": [{"charges": "+1/-1", "above_valence_band_eV": 3.79, "below_conduction_band_eV": 2.4}]}, "structure": {"cell": {"a": 9.444, "c": 10.956}, "sites": [["Y", "18f", 0.0412, 0.267, 0.2058], ["Sc", "3a", 0, 0, 0], ["Sc", "3b", 0, 0, 0.5], ["O", "18f", 0.0278, 0.1856, 0.8797], ["O", "18f", 0.0274, 0.2092, 0.4033]], "relaxed_in": "r²SCAN", "starting_structure": "a calculated one from the Materials Cloud three-dimensional crystals database, as copied in the data set Massive Atomic Diversity"}, "ground_state": {"method": "r²SCAN", "program": "our DFT code", "energy_above_hull_meV_per_atom": 0, "magnetic_order": "none"}, "notes_on_the_results": {"notes": ["VASP then relaxed the perfect cell and five of the defect's structures in HSE06, on the same lattice. The perfect cell's atoms moved by up to 0.01 Å, which gained 0.01 eV, and the defect's structures were given the same moves beforehand. The valence-band top is the perfect cell's highest level, moved by r²SCAN's step from its k-point to the true top. The gap of 6.19 eV is HSE06's by our DFT code on r²SCAN's structure, less the 0.03 eV by which relaxing narrowed it at the cell's k-point.", "With r²SCAN, VASP also relaxed the states that are stable or nearly so in a larger supercell, of 180 atoms whose images lie 14.5 Å apart, and corrected them likewise. That changed their energies by −0.02 eV at +1, 0.00 eV at 0, +0.03 eV at −1, +0.05 eV at −2 and +0.12 eV at −3. HSE06 wasn't run in that cell, and its energies at those charges are given the same changes.", "As the Fermi level rises through the gap, the defect's charge seems to go from +1 to −1, then −2, then −3. (+1/−1) lies 3.79 eV above the valence-band top and 2.40 eV below the conduction-band bottom. It takes more than one electron at once (negative U), and there the charge 0 lies 1.40 eV higher. (−1/−2) isn't settled, and came out 6.08 eV above the valence-band top and 0.10 eV below the conduction-band bottom. (−2/−3) isn't settled, and came out 6.12 eV above the valence-band top and 0.07 eV below the conduction-band bottom.", "Counting from the valence-band top, the study from r²SCAN's energies, in HSE06's gap of 6.22 eV on r²SCAN's structure, has (+1/−1) at 3.69 eV; (−1/−2) at 6.00 eV; (−2/−3) at 6.10 eV. Not all of that study's levels are settled.", "At a charge of +1, it has 1 O at 0.96 Å. At a charge of −1, it has 1 Sc at 2.15 Å, 3 Y at 2.35 Å and 6 O at 2.43 to 2.58 Å. At a charge of −2, with one unpaired electron and 64% of the atoms' spin on one Sc and two Y, it has 1 Sc at 2.17 Å, 3 Y at 2.35 Å and 6 O at 2.42 to 2.60 Å. At a charge of −3, it has 1 Sc at 2.19 Å, 3 Y at 2.33 to 2.36 Å and 6 O at 2.42 to 2.61 Å.", "The defect's own relaxation in HSE06 gained 0.01 eV at +1, 0.01 eV at 0, 0.00 eV at −1, 0.02 eV at −2 and 0.01 eV at −3.", "From H₂ gas at 1000 K and 1 bar, whatever else that would form, H⁺ costs −1.97 eV with the Fermi level at the valence-band top.", "That near the conduction-band bottom, and at so high a charge, (−1/−2) and (−2/−3) may not lie in the gap at all, given the error of the correction for the cell's size.", "HSE06 often makes so wide a gap too narrow, by a few tenths of an eV or, in the widest, by over 2 eV, so levels may lie further from one edge or both than is given, and one just inside the true gap may be missed."]}, "run_times": {"this_property": ["Our DFT code, r²SCAN single point (20 atoms, 54 k-points): 10 s on 4 vCPUs (Intel Xeon 6975P-C).", "Our DFT code, HSE06 single point with band energies (20 atoms, 3×3×3 k-mesh, bands at 6 k-points): 87 s on 16 vCPUs (AMD EPYC).", "Our DFT code, r²SCAN single point with band energies (20 atoms, 81 k-points, bands at 4 k-points): 8 s on 4 vCPUs (AMD EPYC 9R45).", "Our DFT code, r²SCAN DFPT Γ-point phonons, permittivity and Born charges with their ground state (20 atoms, 54 k-points, further k-points of its own for the field's response): 1.7 min on 16 vCPUs (Intel Xeon).", "pydefect, finite-size charge corrections, 38 runs: 2 to 4 s each on 4 vCPUs, summing to 99 s.", "Its runs, timed or not, include those on the perfect crystal, and the semilocal search for the defect's structures."]}}